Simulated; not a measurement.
{"formula": "RbNaZn2P2", "space_group": "P-3m1", "property": "point defect", "of": {"defect": "Mg on Na's site"}, "method": {"name": "HSE06 supercell at one k-point, with the atoms held where r²SCAN left them after a search in PBEsol, and corrected for its size", "program": "VASP 6.6.1, with our DFT code for the band gap and the permittivities, and pydefect 0.10.1 for the correction"}, "notes": ["Charges from +1 to −1 were calculated, in a supercell of 54 atoms whose images lie 11.9 Å apart. There, at one mean-value k-point, away from Γ, VASP relaxed ten defect structures with PBEsol, and then, with r²SCAN, the best at each charge that the defect held. A relaxation stops, often at its first step in the second functional, once it is predicted to gain under 4 meV more in the first or 8 meV in the second, and that gain is counted. One that runs out of steps may have up to 50 meV left. The size correction (after Kumagai and Oba) uses a static permittivity of 8.8 to 13.1 by axis.", "Only the nearest neighbours are listed, so longer bonds may be left out.", "A shallow level's depth isn't the hybrid's own, since the model takes its mass and permittivity from the study in r²SCAN.", "The remaining notes are on the crystal's structure and ground state.", "The gap in r²SCAN is typically 20 to 30% too narrow, by our tests."], "caution": "Some of these results are doubtful; see the notes after them.", "structure": {"cell": {"a": 4.046, "c": 9.678}, "sites": [["Rb", "1a", 0, 0, 0], ["Na", "1b", 0, 0, 0.5], ["Zn", "2d", "1/3", "2/3", 0.2854], ["P", "2d", "1/3", "2/3", 0.7206]], "relaxed_in": "r²SCAN", "starting_structure": "a calculated one from the Open Quantum Materials Database"}, "values": {"host_band_gap_eV": 1.61, "stable_charges": [1, 0], "further_charges_may_be_stable": true, "transition_levels": [{"charges": "+1/0", "above_valence_band_eV": 1.59, "below_conduction_band_eV": 0.02, "kind": "shallow donor"}]}, "ground_state": {"method": "r²SCAN", "program": "our DFT code", "energy_above_hull_meV_per_atom": 0, "magnetic_order": "none"}, "notes_on_the_results": {"notes": ["VASP then ran HSE06 on two of the defect's structures and on the perfect cell, with the atoms held. Those are the states that were stable in r²SCAN or might become so, and the hybrid hasn't tested any other charge. The valence-band top is the perfect cell's highest level, moved by r²SCAN's step from its k-point to the true top, and the gap of 1.6 eV is HSE06's by our DFT code.", "As the Fermi level rises through the gap, the defect's charge goes from +1 to 0. (+1/0) is shallow: no deeper state of its electron was found, and a hydrogen-like model with a calculated band mass of 0.2 free-electron masses binds it by roughly 0.021 eV. No negative state was found to be stable in the gap.", "Counting from the valence-band top, the study from r²SCAN's energies, in the same gap, has (+1/0) shallow, about 0.021 eV from the conduction-band bottom by a hydrogen-like model.", "At a charge of +1, it has 6 P at 3.00 to 3.04 Å, 6 Zn at 3.08 Å and 6 Na at 4.11 Å, where Na had 6 Zn at 3.13 Å, 6 P at 3.16 Å and 6 Na at 4.05 Å.", "In HSE06 some of the charge is in a band at a charge of 0, so that state is left out.", "At a charge of −1 the extra electrons spread widely from each of the search's usual starting structures that settled in PBEsol, whose conduction band lies too low. So four distorted starting structures were relaxed again at a k-point where that band lies 0.35 eV higher. None gave a settled structure with those electrons localised in the gap. A DX centre isn't ruled out.", "These further numbers aren't settled. A state at a charge of 0 isn't counted, since some of the charge is in a band. If it is counted, then by HSE06's own states, at +1 and 0, (+1/0) lies 0.01 eV below the conduction-band bottom. The energy of so spread an electron depends on the cell. At its one k-point, the perfect crystal's lowest empty level lies 0.41 eV above the conduction-band bottom, and the electron gains up to 0.11 eV by exchange with itself."], "on_the_method": {"known_error": "Twenty donors' levels were 0.13 eV from measured ones on average, but the eight deeper than 0.1 eV were 0.3 off and the worst 1.2."}}, "run_times": {"this_property": ["Our DFT code, r²SCAN single point (6 atoms, 72 k-points): 6 s on 4 vCPUs (Intel Xeon).", "Our DFT code, HSE06 single point with band energies (6 atoms, 144 k-points, bands at 4 k-points): 75 s on 16 vCPUs (Intel Xeon).", "Our DFT code, r²SCAN single point with band energies (6 atoms, 144 k-points, bands at 4 k-points): 6 s on 4 vCPUs (Intel Xeon).", "Our DFT code, r²SCAN DFPT Γ-point phonons, permittivity and Born charges with their ground state (6 atoms, 243 k-points, 576-point k-mesh for the density and further k-points of its own for the field's response): 56 s on 16 vCPUs (Intel Xeon).", "pydefect, finite-size charge corrections, 10 runs: 1 to 3 s each on 4 vCPUs (AMD EPYC), summing to 17 s.", "Its runs, timed or not, include those on the perfect crystal, and the semilocal search for the defect's structures."]}}